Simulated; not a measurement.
{"formula": "InGaHfF6", "space_group": "C2", "property": "effective masses", "method": {"name": "r²SCAN without spin–orbit coupling or phonons, as the bare bands' conductivity masses, averaged over each edge's carriers at 300 K", "program": "The DFT code and BoltzTraP2 26.3.1", "known_error": "In our tests against HSE06 with spin–orbit coupling, r²SCAN's mean masses were 8% off for the electrons of 12 semiconductors and 13% off for the holes of nine, which were mostly too light."}, "notes": ["A carrier's mass is the harmonic mean over directions.", "The distance to the next band is the least at one k-point, among the states within 0.1 eV of the edge.", "Spin–orbit coupling on its heavy atoms can change the masses markedly.", "Coordinates of k are in the reciprocal axes of the conventional cell.", "The remaining notes are on the crystal's structure and ground state.", "The gap of a halide in r²SCAN is typically 25 to 35% too narrow, by our tests."], "caution": "Some of these results are doubtful; see the notes after them.", "values": {"electron_mass_mₑ": 1.6, "electron_masses_by_direction_mₑ": {"at 17° from c": 0.76, "at 17° from the normal to the bc plane": 2.1, "along b": 18}, "electron_density_of_states_mass_mₑ": 4.1, "effective_density_of_conduction_states_at_300_K_per_cm3": 2.1e+20, "conduction_bottom_at": "near k = (0.55, 0.04, 0.49)", "distance_to_the_next_conduction_band_eV": 0.02, "hole_mass_mₑ": 2.0, "hole_masses_by_direction_mₑ": {"at 7° from the normal to the bc plane": 1.5, "along b": 1.6, "at 7° from c": 4.4}, "hole_density_of_states_mass_mₑ": 2.1, "effective_density_of_valence_states_at_300_K_per_cm3": 7.9e+19, "valence_top_at": "Γ", "distance_to_the_next_valence_band_eV": 1.1}, "structure": {"cell": {"a": 6.009, "b": 11.808, "c": 5.027, "beta": 87.19}, "sites": [["In", "2a", 0, 0, 0], ["Ga", "2b", 0, 0.348, 0.5], ["Hf", "2b", 0, 0.6941, 0.5], ["F", "4c", 0.1229, 0.5785, 0.2514], ["F", "4c", 0.1261, 0.8201, 0.2625], ["F", "4c", 0.2034, 0.2063, 0.3262]], "relaxed_in": "r²SCAN", "starting_structure": "a calculated one from the Alexandria database"}, "ground_state": {"method": "r²SCAN", "program": "dft", "energy_above_hull_meV_per_atom": 167, "magnetic_order": "none"}, "notes_on_the_results": {"notes": ["HSE06 puts the conduction bottom at zone-boundary point k = (0.5, 0.5, 0.5), so the electrons' masses may differ from these.", "The remaining notes are on the crystal's structure and ground state.", "The crystal's relaxation moved far from the starting structure."]}, "run_times": {"this_property": ["r²SCAN single point with band energies, 2 runs (9 atoms, 48 k-points): 11 s (bands at 1 k-point) and 21 s (bands at 88 k-points) on 4 vCPUs (AMD EPYC).", "r²SCAN single point with band energies, 4 runs (9 atoms, 48 k-points): from 14 s (bands at 258 k-points) to 33 s (bands at 285 k-points) on 16 vCPUs (AMD EPYC), summing to 87 s.", "BoltzTraP2, band interpolation and Boltzmann transport (9 atoms, 4 bands, 591 irreducible k-points): 6 s on 4 vCPUs (Intel Xeon).", "Together these used 26 vCPU-minutes."]}}